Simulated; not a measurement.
{"material": "amorphous Zr₀.₆Si₀.₄O₂ on monolayer WSe₂", "family": "amorphous insulators on monolayer channels", "design": {"channel": "WSe2", "host": "Zr", "guest": "Si", "share": 0.4, "nitrogen": 0}, "what": "one periodic stack of amorphous Zr₀.₆Si₀.₄O₂ and monolayer WSe₂, with two interfaces", "formula": "W12Zr25H8O88Se24Si17", "method": "A stack is periodic, with one perfect trigonal prismatic sheet of 12 formula units between the two faces of a film of the insulator. The film was melted and quenched alone by the learned potential PET-MAD, with every mass set to 25 u, and four hydrogens on each face, which extra anions balance (two H₂O in an oxide). Restraints kept it within 21 Å, the anions apart, and each hydrogen on an anion near its face. That potential, with D3's dispersion, laid the sheet on the film and set the stack's height. Then r²SCAN+rVV10 relaxed its atoms for up to about eight steps at Γ, and r²SCAN at one other k-point lined up the sheet and the film's middle by the potentials at their atoms. The insulator's edges are medians over 6 cells of the glass alone, which PET-MAD quenched and r²SCAN relaxed. They are from PBE0 with 1/ε∞ of exact exchange, in one snapshot of PET-MAD's zero-point and 300 K vibrations. The sheet is cut from the 2H crystal, as r²SCAN+rVV10 relaxes that. Its edges are the free sheet's in HSE06, each moved as spin–orbit coupling moves r²SCAN's. The code is our DFT code, but for the crystal, the spin–orbit shifts and the glass's ε∞, which are VASP's.", "check_against_measurements": {"summary": "This method failed its check, against 20 barriers for holes by photoemission on MoS₂ and WS₂ of one or more layers. A change of insulator was 1.31 eV off (root mean square), where 0.5 was allowed and predicting no change gives 1.28. The values were 1.0 eV off, and the worst, one each of TiO₂ and ZnO, 2.5 eV. Three changes of channel on silica were 0.95 eV off, against 0.57. Six conduction edges by internal photoemission were from 0.4 eV too low to 1.4 eV too high. These figures are from before hydrogen was tethered to the anions in the melt. The channel's gap, which the barrier for electrons subtracts, is unchecked, as are the density, the permittivity and the bonds.", "properties": {}}, "caveats": ["The barriers rest on the dipoles of the film's faces, which the potential and the assumed amount of hydrogen set, and the standard errors leave that out. The potential feels no long-range field, and nothing keeps a film unpolarised. So a stack's barriers are for the film's middle, between faces whose own can differ by 2 eV. An insulator that is grown on a sheet may meet it quite differently, and its screening of the sheet's gap isn't included.", "A stack has a gap if r²SCAN gives it over 0.3 eV at its one k-point. The others are averaged in, and the mean is unsound if they are the majority.", "By our own rule, a cell is partly crystallised if its cations' strongest Bragg peak is over half a perfect crystal's. Glassy ones have 0.15 to 0.4 of it, and some lie between.", "The hybrid's gaps of these glasses can miss those of real films by about 2 eV either way. Silica's is 9.9 eV against a measured 8.9 (Afanas'ev and Stesmans, 2000).", "The quick quench leaves defects in some films, such as molecules of water, or silicon with under four anions."], "this_stack": {"electron_barrier_ev": 1.272, "hole_barrier_ev": 3.694, "r2scan_gap_at_one_k_point_ev": 2.293}, "mean_of_all_stacks": {"electron_barrier_ev": 1.179, "hole_barrier_ev": 3.785, "percent_with_a_gap": 100.0}, "partly_crystallised": false, "strongest_bragg_peak_of_the_cations": 0.227, "closest_pair_across_without_hydrogen": {"atoms": "Se–O", "angstrom": 2.88}, "hydrogens_on_no_anion": 0, "oxygens_with_two_or_more_hydrogens": 1, "silicons_with_under_four_anions": 0, "quench_ps": 13.8, "structure_from_learned_potential": {"lattice_angstrom": [[11.424, 0.0, 0.0], [-5.712, 9.894, 0.0], [0.0, 0.0, 26.819]], "sites_fractional": [["W", 0.1649, 0.6637, 0.0564], ["Se", 0.8321, 0.3308, 0.9941], ["Se", 0.8308, 0.3299, 0.1183], ["W", 0.3301, 0.9962, 0.0554], ["Se", 0.9988, 0.6638, 0.9942], ["Se", 0.9985, 0.6639, 0.1185], ["W", 0.1649, 0.1639, 0.056], ["Se", 0.8317, 0.8303, 0.9948], ["Se", 0.8335, 0.8318, 0.1192], ["W", 0.3317, 0.497, 0.0569], ["Se", 0.9981, 0.1641, 0.9942], ["Se", 0.9991, 0.1648, 0.1184], ["W", 0.4986, 0.8302, 0.0572], ["Se", 0.166, 0.4974, 0.9944], ["Se", 0.1647, 0.4973, 0.1185], ["W", 0.498, 0.3317, 0.0559], ["Se", 0.1643, 0.9971, 0.9936], ["Se", 0.1655, 0.9976, 0.1181], ["W", 0.6671, 0.6641, 0.0577], ["Se", 0.3314, 0.3315, 0.994], ["Se", 0.3314, 0.33, 0.1184], ["W", 0.8328, 0.9975, 0.0568], ["Se", 0.5012, 0.6641, 0.9964], ["Se", 0.4986, 0.6637, 0.1193], ["W", 0.6653, 0.1645, 0.0559], ["Se", 0.3328, 0.8293, 0.9943], ["Se", 0.3313, 0.8313, 0.1182], ["W", 0.8321, 0.4973, 0.0564], ["Se", 0.498, 0.1642, 0.994], ["Se", 0.4963, 0.1637, 0.1162], ["W", 0.9987, 0.8307, 0.0564], ["Se", 0.666, 0.4986, 0.9945], ["Se", 0.665, 0.4956, 0.1189], ["W", 0.9985, 0.331, 0.0563], ["Se", 0.6651, 0.9958, 0.9952], ["Se", 0.6655, 0.9986, 0.1184], ["O", 0.6454, 0.5414, 0.7925], ["O", 0.4086, 0.3237, 0.7731], ["Si", 0.3167, 0.5607, 0.846], ["O", 0.0894, 0.8281, 0.3169], ["Zr", 0.3149, 0.8169, 0.537], ["O", 0.5923, 0.3852, 0.6165], ["O", 0.698, 0.7572, 0.4177], ["O", 0.6368, 0.149, 0.8951], ["O", 0.0866, 0.1385, 0.7024], ["O", 0.2469, 0.6401, 0.822], ["Zr", 0.8709, 0.9402, 0.4317], ["O", 0.0042, 0.9495, 0.3805], ["O", 0.3116, 0.6539, 0.5713], ["O", 0.9352, 0.4381, 0.5809], ["Si", 0.9855, 0.364, 0.6187], ["Si", 0.8266, 0.3018, 0.7148], ["O", 0.7352, 0.9946, 0.3853], ["O", 0.8763, 0.4344, 0.4071], ["Zr", 0.3504, 0.1292, 0.7771], ["O", 0.906, 0.5785, 0.4908], ["O", 0.4541, 0.6867, 0.6506], ["Si", 0.1473, 0.2991, 0.4346], ["O", 0.1551, 0.0106, 0.7675], ["Si", 0.3228, 0.2471, 0.3543], ["O", 0.4344, 0.2094, 0.3775], ["O", 0.8957, 0.9642, 0.7619], ["O", 0.0258, 0.0092, 0.5893], ["Zr", 0.1262, 0.5772, 0.7614], ["O", 0.1123, 0.6874, 0.6978], ["O", 0.6499, 0.2072, 0.4459], ["O", 0.5149, 0.683, 0.4949], ["O", 0.9383, 0.3179, 0.3299], ["O", 0.0359, 0.2658, 0.5913], ["Zr", 0.8094, 0.5257, 0.7834], ["O", 0.9221, 0.8348, 0.4776], ["Zr", 0.7328, 0.9779, 0.7451], ["Si", 0.4126, 0.0661, 0.3581], ["Si", 0.0839, 0.3064, 0.8229], ["O", 0.1124, 0.4719, 0.6508], ["O", 0.2139, 0.1088, 0.3244], ["O", 0.886, 0.6774, 0.7321], ["Zr", 0.5905, 0.8743, 0.3393], ["O", 0.6137, 0.9961, 0.2833], ["Zr", 0.5335, 0.7217, 0.572], ["Zr", 0.6754, 0.02, 0.615], ["O", 0.5539, 0.126, 0.6261], ["Si", 0.1292, 0.9597, 0.3509], ["O", 0.6864, 0.2575, 0.3065], ["O", 0.4569, 0.5142, 0.5693], ["O", 0.2859, 0.1327, 0.6193], ["O", 0.26, 0.9605, 0.3835], ["Zr", 0.8422, 0.8507, 0.6218], ["Zr", 0.7548, 0.1893, 0.8334], ["O", 0.3973, 0.6384, 0.8966], ["Zr", 0.0437, 0.51, 0.4493], ["O", 0.4206, 0.0861, 0.7165], ["O", 0.1085, 0.8126, 0.5283], ["O", 0.3102, 0.6472, 0.7216], ["O", 0.7316, 0.5487, 0.2995], ["O", 0.2758, 0.7493, 0.3355], ["O", 0.2079, 0.405, 0.8607], ["O", 0.7264, 0.8853, 0.5728], ["Si", 0.9722, 0.6884, 0.6833], ["Zr", 0.3074, 0.8006, 0.413], ["O", 0.5976, 0.7132, 0.3192], ["O", 0.7753, 0.1528, 0.5647], ["Zr", 0.7173, 0.4079, 0.4581], ["O", 0.2232, 0.6783, 0.4741], ["Si", 0.5866, 0.1219, 0.2766], ["O", 0.617, 0.4941, 0.481], ["O", 0.1065, 0.4013, 0.4069], ["O", 0.7301, 0.3422, 0.8117], ["O", 0.8566, 0.6941, 0.5622], ["Zr", 0.4275, 0.4425, 0.4988], ["O", 0.0023, 0.6164, 0.8149], ["Si", 0.5433, 0.6879, 0.4356], ["O", 0.3463, 0.0104, 0.5511], ["Si", 0.5563, 0.127, 0.6868], ["O", 0.3054, 0.3727, 0.6476], ["O", 0.9457, 0.3439, 0.4911], ["O", 0.8271, 0.1942, 0.7532], ["O", 0.5964, 0.1645, 0.2184], ["Si", 0.1148, 0.7034, 0.3348], ["O", 0.6607, 0.6735, 0.6264], ["O", 0.7738, 0.0161, 0.4812], ["Zr", 0.8135, 0.4338, 0.3367], ["O", 0.0111, 0.8275, 0.651], ["O", 0.0993, 0.3977, 0.7741], ["O", 0.5816, 0.7882, 0.7407], ["Zr", 0.9261, 0.1847, 0.5209], ["O", 0.2407, 0.2649, 0.3992], ["Zr", 0.4834, 0.2059, 0.5685], ["O", 0.507, 0.8901, 0.5749], ["Zr", 0.151, 0.1972, 0.635], ["O", 0.673, 0.2756, 0.7074], ["O", 0.3887, 0.2677, 0.5241], ["O", 0.8697, 0.5636, 0.6481], ["O", 0.6691, 0.0006, 0.8109], ["Si", 0.9491, 0.7342, 0.5112], ["Si", 0.4614, 0.6719, 0.7118], ["Si", 0.054, 0.0696, 0.7582], ["O", 0.6688, 0.328, 0.5345], ["O", 0.4335, 0.9185, 0.4736], ["O", 0.2328, 0.809, 0.6122], ["Zr", 0.168, 0.9429, 0.5942], ["O", 0.4096, 0.3836, 0.3228], ["O", 0.0177, 0.1531, 0.4525], ["O", 0.4856, 0.5392, 0.7181], ["O", 0.9455, 0.2575, 0.8533], ["Zr", 0.793, 0.4916, 0.5815], ["O", 0.7946, 0.9664, 0.6627], ["O", 0.6116, 0.0206, 0.6928], ["O", 0.4106, 0.0907, 0.8381], ["O", 0.4762, 0.7691, 0.4067], ["O", 0.6781, 0.4592, 0.3851], ["Zr", 0.6249, 0.0318, 0.4448], ["O", 0.4679, 0.534, 0.4148], ["Zr", 0.502, 0.4828, 0.6398], ["Si", 0.492, 0.4849, 0.7764], ["O", 0.4238, 0.5554, 0.8076], ["O", 0.9143, 0.4542, 0.7362], ["O", 0.9977, 0.5715, 0.3079], ["O", 0.2269, 0.376, 0.4844], ["Zr", 0.2525, 0.6614, 0.6439], ["O", 0.8691, 0.271, 0.6599], ["O", 0.0996, 0.1818, 0.8031], ["O", 0.493, 0.9917, 0.3795], ["O", 0.4326, 0.069, 0.2985], ["Zr", 0.5783, 0.5414, 0.3487], ["O", 0.0968, 0.6826, 0.3969], ["H", 0.9954, 0.3527, 0.3009], ["H", 0.5336, 0.0951, 0.1965], ["H", 0.0032, 0.3452, 0.3581], ["H", 0.7739, 0.6089, 0.2719], ["H", 0.6118, 0.0672, 0.9132], ["H", 0.4816, 0.109, 0.8625], ["H", 0.0503, 0.6545, 0.8454], ["H", 0.4706, 0.7284, 0.8903]]}, "structure_after_r2scan": {"lattice_angstrom": [[11.424, 0.0, 0.0], [-5.712, 9.894, 0.0], [0.0, 0.0, 26.819]], "sites_fractional": [["W", 0.1593, 0.6612, 0.0566], ["Se", 0.8256, 0.3282, 0.9939], ["Se", 0.825, 0.3275, 0.1189], ["W", 0.3238, 0.9933, 0.0558], ["Se", 0.9923, 0.6612, 0.9945], ["Se", 0.9922, 0.6611, 0.1187], ["W", 0.1593, 0.1617, 0.0563], ["Se", 0.825, 0.8277, 0.9948], ["Se", 0.8273, 0.8292, 0.1198], ["W", 0.3253, 0.4945, 0.057], ["Se", 0.9918, 0.1613, 0.9943], ["Se", 0.9932, 0.1623, 0.1188], ["W", 0.4918, 0.8278, 0.0575], ["Se", 0.1594, 0.4948, 0.9942], ["Se", 0.1583, 0.4946, 0.1191], ["W", 0.4915, 0.3293, 0.0562], ["Se", 0.1578, 0.9944, 0.9938], ["Se", 0.1592, 0.9951, 0.1186], ["W", 0.6606, 0.6618, 0.058], ["Se", 0.3253, 0.3293, 0.9939], ["Se", 0.3252, 0.3277, 0.119], ["W", 0.8263, 0.9948, 0.0571], ["Se", 0.495, 0.6619, 0.9965], ["Se", 0.4921, 0.6611, 0.1199], ["W", 0.6589, 0.1621, 0.0562], ["Se", 0.3263, 0.827, 0.9941], ["Se", 0.3247, 0.8284, 0.1191], ["W", 0.8253, 0.4939, 0.0566], ["Se", 0.4911, 0.162, 0.9941], ["Se", 0.4892, 0.1608, 0.1169], ["W", 0.9922, 0.8284, 0.0567], ["Se", 0.6594, 0.4962, 0.9946], ["Se", 0.6588, 0.4931, 0.1194], ["W", 0.992, 0.3284, 0.0565], ["Se", 0.6587, 0.9932, 0.9953], ["Se", 0.6591, 0.9958, 0.1191], ["O", 0.6448, 0.5397, 0.7914], ["O", 0.4105, 0.3203, 0.7702], ["Si", 0.3177, 0.5601, 0.8457], ["O", 0.0948, 0.8303, 0.317], ["Zr", 0.3172, 0.8188, 0.5372], ["O", 0.5902, 0.3846, 0.6167], ["O", 0.6987, 0.756, 0.4173], ["O", 0.6334, 0.1448, 0.8934], ["O", 0.0928, 0.1399, 0.7033], ["O", 0.2492, 0.6401, 0.8209], ["Zr", 0.8715, 0.9413, 0.4309], ["O", 0.0064, 0.9495, 0.3803], ["O", 0.3124, 0.6553, 0.5717], ["O", 0.9341, 0.4411, 0.5812], ["Si", 0.9849, 0.3667, 0.6187], ["Si", 0.8256, 0.3024, 0.7147], ["O", 0.7339, 0.9916, 0.3855], ["O", 0.8795, 0.4377, 0.4083], ["Zr", 0.3516, 0.1254, 0.7749], ["O", 0.9099, 0.5825, 0.4907], ["O", 0.4548, 0.6852, 0.6502], ["Si", 0.1502, 0.3014, 0.4347], ["O", 0.1551, 0.0068, 0.768], ["Si", 0.3267, 0.249, 0.355], ["O", 0.437, 0.2107, 0.3792], ["O", 0.8986, 0.9686, 0.7627], ["O", 0.0269, 0.0113, 0.5891], ["Zr", 0.1271, 0.5765, 0.7615], ["O", 0.1142, 0.6894, 0.6977], ["O", 0.6531, 0.2099, 0.4459], ["O", 0.5173, 0.6867, 0.4949], ["O", 0.9328, 0.3125, 0.3329], ["O", 0.0357, 0.2685, 0.5914], ["Zr", 0.8118, 0.5278, 0.7842], ["O", 0.9229, 0.8366, 0.4773], ["Zr", 0.7344, 0.9787, 0.7449], ["Si", 0.4161, 0.0685, 0.3591], ["Si", 0.0849, 0.3061, 0.823], ["O", 0.1123, 0.4739, 0.6509], ["O", 0.2174, 0.1112, 0.325], ["O", 0.8898, 0.6807, 0.7333], ["Zr", 0.5884, 0.8733, 0.3387], ["O", 0.6148, 0.9987, 0.2839], ["Zr", 0.5342, 0.7215, 0.5717], ["Zr", 0.6787, 0.0218, 0.6143], ["O", 0.559, 0.1281, 0.6245], ["Si", 0.133, 0.9614, 0.3511], ["O", 0.6839, 0.2579, 0.3092], ["O", 0.4555, 0.5137, 0.5687], ["O", 0.2874, 0.1371, 0.6176], ["O", 0.2629, 0.9628, 0.3843], ["Zr", 0.8428, 0.8503, 0.6211], ["Zr", 0.7539, 0.1883, 0.8332], ["O", 0.4018, 0.6381, 0.8951], ["Zr", 0.0469, 0.5124, 0.4501], ["O", 0.4163, 0.0817, 0.7124], ["O", 0.111, 0.8168, 0.528], ["O", 0.3113, 0.6475, 0.7211], ["O", 0.7362, 0.5514, 0.3011], ["O", 0.2807, 0.752, 0.3364], ["O", 0.2066, 0.406, 0.861], ["O", 0.7272, 0.885, 0.5721], ["Si", 0.9741, 0.6912, 0.6839], ["Zr", 0.3103, 0.8032, 0.4137], ["O", 0.5976, 0.713, 0.3197], ["O", 0.7775, 0.1526, 0.563], ["Zr", 0.7203, 0.4106, 0.4592], ["O", 0.2257, 0.6813, 0.4747], ["Si", 0.5874, 0.1245, 0.2772], ["O", 0.6248, 0.5015, 0.4835], ["O", 0.1111, 0.4053, 0.4072], ["O", 0.7324, 0.343, 0.8106], ["O", 0.8605, 0.6979, 0.5623], ["Zr", 0.431, 0.444, 0.498], ["O", 0.0046, 0.6151, 0.8156], ["Si", 0.5445, 0.6892, 0.4357], ["O", 0.3488, 0.0125, 0.5512], ["Si", 0.5563, 0.1253, 0.6852], ["O", 0.3029, 0.3748, 0.6466], ["O", 0.9508, 0.347, 0.4917], ["O", 0.8272, 0.1943, 0.7524], ["O", 0.6027, 0.1723, 0.2199], ["Si", 0.119, 0.705, 0.3353], ["O", 0.6616, 0.6716, 0.625], ["O", 0.778, 0.0176, 0.481], ["Zr", 0.8154, 0.4349, 0.3379], ["O", 0.013, 0.83, 0.6513], ["O", 0.0983, 0.3967, 0.7738], ["O", 0.5844, 0.7877, 0.7397], ["Zr", 0.9316, 0.1867, 0.5209], ["O", 0.2447, 0.2682, 0.3996], ["Zr", 0.4839, 0.2078, 0.5679], ["O", 0.5089, 0.8908, 0.5752], ["Zr", 0.15, 0.198, 0.6354], ["O", 0.6706, 0.2729, 0.7072], ["O", 0.3945, 0.2673, 0.5197], ["O", 0.8687, 0.5671, 0.6487], ["O", 0.6691, 0.9995, 0.8099], ["Si", 0.9515, 0.7371, 0.511], ["Si", 0.4624, 0.6718, 0.7114], ["Si", 0.0577, 0.0707, 0.7592], ["O", 0.6711, 0.3297, 0.5351], ["O", 0.4373, 0.9209, 0.474], ["O", 0.2344, 0.8109, 0.6118], ["Zr", 0.1695, 0.9446, 0.5939], ["O", 0.4147, 0.3854, 0.3237], ["O", 0.0193, 0.1553, 0.4514], ["O", 0.4858, 0.5385, 0.7171], ["O", 0.9441, 0.2521, 0.8522], ["Zr", 0.7916, 0.4948, 0.5825], ["O", 0.7985, 0.9689, 0.6616], ["O", 0.611, 0.0187, 0.6918], ["O", 0.4189, 0.0841, 0.8332], ["O", 0.4767, 0.7688, 0.4065], ["O", 0.6805, 0.4609, 0.3866], ["Zr", 0.6291, 0.0347, 0.4452], ["O", 0.469, 0.5338, 0.4161], ["Zr", 0.4998, 0.4827, 0.6396], ["Si", 0.4913, 0.4817, 0.7752], ["O", 0.4191, 0.548, 0.8059], ["O", 0.9135, 0.4555, 0.7353], ["O", 0.0012, 0.5713, 0.3098], ["O", 0.2278, 0.3748, 0.4854], ["Zr", 0.2532, 0.6633, 0.6442], ["O", 0.8676, 0.2719, 0.6593], ["O", 0.107, 0.1847, 0.8034], ["O", 0.4955, 0.9933, 0.3803], ["O", 0.4332, 0.07, 0.2994], ["Zr", 0.5823, 0.5441, 0.3497], ["O", 0.1008, 0.6866, 0.3974], ["H", 0.9778, 0.3253, 0.3014], ["H", 0.5609, 0.1043, 0.1945], ["H", 0.0055, 0.3472, 0.3584], ["H", 0.7731, 0.6038, 0.2712], ["H", 0.6082, 0.0678, 0.9146], ["H", 0.4847, 0.1027, 0.86], ["H", 0.0528, 0.6527, 0.8462], ["H", 0.4725, 0.7299, 0.89]]}, "definitions": "The barrier for holes is the channel's valence edge less the insulator's, and that for electrons is the insulator's conduction edge less the channel's. By our own rule, the glass's valence edge passes over one filled level for every 20 anions, which in oxides usually puts it 0.2 to 0.7 eV under the highest, and with nitrogen can put it further. Its conduction edge passes over up to as many empty levels that are spread over fewer than ten atoms.", "run_times": ["r²SCAN and HSE06 on the channel in our DFT code, 2 runs (3 to 12 atoms): 24 to 45 s each on 16 vCPUs (AMD EPYC, Intel Xeon).", "melt, quench and vibrations of the glass with PET-MAD, 6 runs (105 atoms): 1,181 to 1,304 s each on 4 vCPUs (Intel Xeon).", "r²SCAN relaxation of the glass in our DFT code, 6 runs (105 atoms): 92 to 478 s each on 16 vCPUs (AMD EPYC, Intel Xeon).", "levels of the glass in our DFT code, once with HSE06 and twice with dielectric-dependent PBE0, 6 runs (105 atoms): 206 to 408 s each on 16 vCPUs (AMD EPYC, Intel Xeon).", "melt and quench of the film with PET-MAD, 16 runs (138 atoms): 1,453 to 2,209 s each on 4 vCPUs (AMD EPYC, Intel Xeon).", "relaxation of the sheet on the film with PET-MAD and D3, 16 runs (174 atoms): 451 to 683 s each on 4 vCPUs (AMD EPYC).", "r²SCAN+rVV10 relaxation of the stack in our DFT code, 16 runs (174 atoms): 61 to 238 s each on 16 vCPUs (AMD EPYC, Intel Xeon)."]}